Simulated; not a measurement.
{"material": "Er on GaP(110)", "family": "semiconductors under one contact", "design": {"semiconductor": "GaP", "face": "(110)", "contact": "Er"}, "name": "Er on GaP(110)", "semiconductor": "GaP", "semiconductor_face": "(110)", "contact": "Er", "contact_structure": "hcp", "contact_space_group": "P6_3/mmc", "spin": "none, so any magnetic order is left out", "terminating_element": null, "segregated_element": null, "method": "Periodic cells of alternating semiconductor and contact, each with two interfaces and its own orientation of the contact, which takes the strain. The learned potential PET-MAD chose each cell's endings and arrangement. Our DFT code then relaxed all but the semiconductor's middle in r²SCAN (PAW, 480 eV). A barrier joins r²SCAN's Fermi level to the bulk's HSE06 band edges through the electrostatic potential in that middle, with spin–orbit coupling in the valence edge. It and the interface energy are means of the cell's two interfaces. The interface energy is against the bulk semiconductor and the strained contact, whose strain energy is the learned potential's, at the chemical potentials given, which are in the middle of any range that is left free, and against the pure element for any added atoms. That with no reservoir has each cell at the potentials that favour it least, of those that the two crystals allow. A relaxation has settled once its forces are under 0.12 eV/Å and the next step promises under 0.03 eV, or once they are under 0.35 eV/Å and two steps have gained under 0.03 eV.", "check_against_measurements": {"summary": "The calculated electron barriers were compared with 84 published values, for cleanly laid metals and a few silicides on 16 semiconductors, and their difference between two semiconductors under one contact was 0.42 eV off (root mean square), or 0.38 eV without two partly finished cases. Diamond, SiC, GaN and ZnO were then set aside, as their barriers had been 0.6 to 1.2 eV off in separate checks of changing the contact, and on the other eleven it was 0.30 eV off, against 0.58 eV for predicting none, with barriers that were 0.16 eV too low on average, and nearly 0.4 eV on ZnS, ZnTe and CdTe. The difference between two contacts on one III–V crystal was worse than predicting none, and so was that between two nitrides or other such compounds on Si or Ge. On Ge, counting a later comparison, six of the seven contacts that were calculated under 0.35 eV measure 0.49 to 0.60. The ordered alloys, InAs, GaSb, AlSb, AlP, BP, BAs, BeTe, CdSe, the polar faces of CdS, compound contacts on any of these but Si and Ge, hole barriers, interface energies and the effect of changing the face are unchecked.", "properties": {"electron barrier": {"bar": "missed, with an error in a change of 0.42 eV, against a bar of 0.40 and 1.50 for predicting no change, once two partly finished cases are counted", "least_change_taken_as_resolved": "0.45 eV"}}, "failed": {"a barrier's change between two contacts on one III–V crystal": "an error in a change of 0.22 eV, against a bar of 0.40 and 0.17 for predicting no change", "a barrier's change between two nitrides or other such compounds on Si or Ge": "an error in a change of 0.36 eV, against a bar of 0.40 and 0.26 for predicting no change"}}, "known_limit": "Where our DFT code holds a lanthanide's 4f shell in the core, it uses pslibrary's PAW files with an added f projector. That projector was set by agreement with VASP, so a repeat in VASP isn't wholly independent.", "notes": ["the 4f electrons of Er are held in the core, as for a trivalent atom", "every interface is clean and at 0 K; the search lets the outer 3 to 4 Å of each crystal mix, which for a reactive metal can take up most or all of the contact, as that may be only 11 Å thick", "the search is short and can miss the lowest arrangement, and the barriers have no image lowering or band bending", "the k-mesh is shifted to leave out the zone's centre, so states at a band's very edge aren't sampled; a negative barrier means that the Fermi level lies in the band, and its size is rough", "VASP supplied the band edges' small steps from the k-mesh to the true extrema, and the spin–orbit shift", "the learned potential was given Y in place of Er"], "caution": "Some of these results are doubtful; see the notes after them.", "electron_barrier_eV": 1.0, "hole_barrier_eV": 1.23, "hse06_band_gap_eV": 2.23, "interface_energy_J_per_m2": -2.22, "interface_energy_with_no_reservoir_J_per_m2": -1.98, "values_are": "means over the cells", "cells_without_a_result": 0, "barrier_standard_error_eV": 0.14, "barrier_standard_error_is": "from the 0.14 eV by which such a contact's cells usually scatter", "chemical_potentials_against_the_elements_eV": {"Ga": -0.53, "P": -0.53, "Er": 0.0}, "cells": [{"contact_face": "(10-10)", "contact_strains_percent": [6.6, -0.6], "area_angstrom2": 105.0, "formula": "Er51Ga66P72", "electron_barrier_eV": 1.0, "hole_barrier_eV": 1.23, "interface_energy_J_per_m2": -2.22, "rough_electron_barriers_at_the_semiconductors_upper_and_lower_faces_from_the_field_in_its_middle_eV": [0.94, 1.06], "depth_of_the_deepest_atom_whose_bonding_differs_from_the_bulks_angstrom": 3.9, "k_mesh": [4, 2, 1], "largest_force_eV_per_angstrom": 0.07, "relaxation_settled": true, "thickest_mixed_layer_angstrom": 4.8, "contact_atoms": 51, "contact_atoms_over_3.6_angstrom_from_the_semiconductors": 11, "structure_from_the_learned_potential": {"lattice_angstrom": [[3.854, 5.45, 0.0], [-11.561, 10.9, 0.0], [1.057, -4.995, 41.01]], "species": ["Er", "Er", "Er", "Er", "Ga", "Er", "P", "Er", "Ga", "Er", "Ga", "Er", "Er", "P", "P", "P", "Er", "Ga", "Er", "P", "Er", "P", "Er", "Er", "Er", "P", "Ga", "P", "P", "Ga", "Ga", "P", "P", "Ga", "Ga", "P", "Ga", "P", "Ga", "Ga", "P", "P", "P", "P", "Ga", "Ga", "Ga", "Ga", "Ga", "Ga", "Ga", "Ga", "P", "P", "P", "P", "P", "Ga", "P", "Ga", "P", "Ga", "P", "Ga", "P", "Ga", "P", "Ga", "P", "Ga", "P", "Ga", "P", "Ga", "P", "Ga", "P", "Ga", "P", "Ga", "P", "Ga", "P", "Ga", "P", "Ga", "P", "Ga", "P", "Ga", "P", "Ga", "P", "Ga", "P", "Ga", "P", "Ga", "P", "Ga", "P", "Ga", "P", "Ga", "P", "Ga", "P", "Ga", "P", "Ga", "P", "Ga", "P", "Ga", "P", "Ga", "P", "Ga", "P", "Ga", "P", "Ga", "P", "Ga", "P", "Ga", "P", "P", "P", "P", "Ga", "P", "P", "Ga", "Ga", "Ga", "Ga", "Er", "P", "P", "Ga", "Ga", "Ga", "Ga", "P", "Er", "P", "Ga", "P", "Er", "Er", "Er", "Er", "Er", "Er", "Er", "Er", "Er", "P", "P", "P", "P", "Ga", "P", "Er", "Er", "Er", "Er", "Er", "Er", "Er", "Er", "Er", "Er", "Er", "Er", "Er", "Er", "Er", "Er", "Er", "Er", "Er", "Er", "Er", "Er", "Er", "Er", "Er"], "cartesian_positions_angstrom": [[2.299, 4.581, -19.882], [0.514, 7.878, -18.338], [-6.022, 8.853, -18.008], [-8.675, 12.417, -17.836], [-7.596, 16.423, -17.787], [-4.884, 5.46, -17.852], [-3.606, 10.007, -17.449], [1.103, 4.751, -16.937], [-1.828, 4.686, -16.958], [-2.617, 7.719, -16.274], [-7.95, 10.043, -16.242], [-4.306, 12.336, -16.127], [-0.473, 1.996, -15.762], [-5.403, 7.212, -15.724], [0.049, 9.29, -15.712], [-9.338, 13.689, -15.415], [-6.779, 14.795, -15.318], [0.199, 6.78, -15.005], [-5.68, 9.408, -14.018], [-5.618, 12.4, -13.798], [-1.872, 4.671, -13.745], [-1.922, 7.402, -13.709], [-8.268, 11.794, -13.754], [-1.672, 10.675, -13.7], [1.721, 4.64, -13.456], [-1.643, 1.843, -13.308], [-11.061, 11.481, -13.174], [-7.62, 9.622, -11.809], [-3.792, 9.656, -11.792], [-5.639, 13.625, -11.729], [-5.712, 7.821, -11.718], [-7.761, 14.895, -11.685], [-3.834, 4.276, -11.59], [-1.901, 8.266, -11.503], [1.578, 2.368, -11.493], [-0.055, 4.171, -11.434], [-1.985, 2.83, -11.243], [-5.76, 12.292, -9.754], [-3.858, 10.896, -9.756], [-7.631, 10.845, -9.761], [-1.906, 6.868, -9.622], [-5.786, 6.837, -9.598], [1.95, 6.782, -9.509], [-9.636, 12.137, -9.53], [-7.723, 16.227, -9.638], [-3.848, 5.527, -9.592], [-0.001, 5.496, -9.52], [-5.752, 13.599, -7.764], [-1.924, 8.236, -7.696], [-5.773, 8.207, -7.686], [-9.648, 13.581, -7.651], [-1.916, 2.743, -7.617], [-3.856, 9.574, -7.766], [-7.695, 9.548, -7.765], [-3.829, 4.116, -7.7], [-7.718, 14.916, -7.704], [0.01, 4.083, -7.652], [-7.696, 10.89, -5.802], [-5.773, 12.265, -5.805], [-3.844, 5.47, -5.766], [-1.922, 6.836, -5.791], [-3.85, 10.902, -5.797], [-5.775, 6.817, -5.78], [-11.562, 10.875, -5.785], [-9.64, 12.227, -5.75], [-0.004, 5.466, -5.749], [1.933, 6.795, -5.748], [-5.781, 13.625, -3.854], [-7.708, 9.538, -3.854], [-1.927, 8.175, -3.854], [-3.854, 4.088, -3.854], [-5.781, 8.175, -3.854], [-3.854, 9.538, -3.854], [1.927, 2.725, -3.854], [-7.708, 14.988, -3.854], [-1.927, 2.725, -3.854], [0.0, 4.088, -3.854], [-7.708, 10.9, -1.927], [-5.781, 12.262, -1.927], [-3.854, 5.45, -1.927], [-1.927, 6.812, -1.927], [-3.854, 10.9, -1.927], [-5.781, 6.812, -1.927], [0.0, 0.0, -1.927], [-9.634, 12.262, -1.927], [0.0, 5.45, -1.927], [1.927, 6.812, -1.927], [-5.781, 13.625, 0.0], [-7.708, 9.538, 0.0], [-1.927, 8.175, 0.0], [-3.854, 4.088, 0.0], [-5.781, 8.175, 0.0], [-3.854, 9.538, 0.0], [1.927, 2.725, 0.0], [-7.708, 14.988, 0.0], [-1.927, 2.725, 0.0], [0.0, 4.088, 0.0], [-7.708, 10.9, 1.927], [-5.781, 12.262, 1.927], [-3.854, 5.45, 1.927], [-1.927, 6.812, 1.927], [-3.854, 10.9, 1.927], [-5.781, 6.812, 1.927], [-11.561, 10.9, 1.927], [-9.634, 12.262, 1.927], [0.0, 5.45, 1.927], [1.927, 6.812, 1.927], [-5.781, 13.625, 3.854], [-7.708, 9.538, 3.854], [-1.927, 8.175, 3.854], [-3.854, 4.088, 3.854], [-5.781, 8.175, 3.854], [-3.854, 9.538, 3.854], [1.927, 2.725, 3.854], [-7.708, 14.988, 3.854], [-1.927, 2.725, 3.854], [0.0, 4.088, 3.854], [-7.635, 10.978, 5.724], [-5.746, 12.39, 5.926], [-3.869, 5.466, 5.761], [-1.937, 6.834, 5.825], [-3.861, 10.912, 5.713], [-5.797, 6.795, 5.791], [-11.558, 10.971, 5.696], [-9.604, 12.284, 5.847], [-0.067, 5.433, 5.744], [1.875, 6.745, 5.679], [-7.542, 9.567, 7.604], [-0.157, 4.033, 7.615], [-3.951, 9.394, 7.649], [-5.842, 14.11, 7.864], [-3.835, 4.121, 7.733], [-7.883, 15.206, 7.719], [-2.033, 2.604, 7.558], [-9.756, 13.681, 7.762], [-1.936, 8.196, 7.764], [-5.766, 7.805, 7.989], [-4.463, 11.838, 8.804], [-7.359, 10.824, 9.393], [1.469, 6.746, 9.517], [-0.101, 4.932, 9.792], [-2.894, 5.011, 9.741], [-8.055, 16.346, 9.796], [-4.231, 9.092, 10.096], [-10.122, 13.171, 10.108], [-7.392, 13.373, 10.321], [-2.468, 7.324, 10.023], [-8.44, 8.822, 10.494], [-3.806, 11.11, 11.341], [-5.207, 6.704, 11.213], [-0.903, 2.422, 11.564], [-0.245, 8.387, 11.21], [-6.311, 10.202, 11.923], [1.921, 4.322, 12.188], [-9.822, 11.003, 11.88], [-1.686, 5.617, 12.391], [-3.046, 9.508, 13.392], [-4.649, 13.14, 13.124], [0.899, 6.687, 13.176], [-4.295, 4.883, 13.135], [-5.68, 8.142, 13.663], [-0.221, 3.625, 13.948], [-7.721, 12.305, 13.449], [-7.195, 14.717, 13.795], [-2.815, 3.397, 14.848], [-3.855, 6.667, 15.216], [3.268, 6.245, 14.748], [-5.552, 9.953, 15.739], [-9.012, 10.568, 15.498], [1.964, 3.054, 15.589], [-0.167, 5.775, 15.864], [-1.87, 9.202, 16.697], [-6.993, 6.827, 16.293], [-6.524, 13.044, 16.183], [-7.556, 15.47, 18.13], [-1.322, 2.146, 17.936], [-2.871, 5.215, 18.3], [-4.479, 8.324, 18.63], [-5.583, 11.525, 19.137], [-9.21, 12.546, 18.811], [0.725, 4.707, 19.444], [-0.77, 7.798, 19.56], [-2.314, 11.006, 19.772], [-7.994, 9.05, 18.381], [3.452, 5.945, 21.239], [-1.875, 3.459, 21.27], [-3.286, 6.629, 21.435], [-4.62, 9.602, 22.146], [-6.853, 13.738, 21.398]]}, "structure_relaxed_in_r2scan": {"lattice_angstrom": [[3.854, 5.45, 0.0], [-11.561, 10.9, 0.0], [1.259, -4.974, 40.408]], "species": ["Er", "Er", "Er", "Er", "Ga", "Er", "P", "Er", "Ga", "Er", "Ga", "Er", "Er", "P", "P", "P", "Er", "Ga", "Er", "P", "Er", "P", "Er", "Er", "Er", "P", "Ga", "P", "P", "Ga", "Ga", "P", "P", "Ga", "Ga", "P", "Ga", "P", "Ga", "Ga", "P", "P", "P", "P", "Ga", "Ga", "Ga", "Ga", "Ga", "Ga", "Ga", "Ga", "P", "P", "P", "P", "P", "Ga", "P", "Ga", "P", "Ga", "P", "Ga", "P", "Ga", "P", "Ga", "P", "Ga", "P", "Ga", "P", "Ga", "P", "Ga", "P", "Ga", "P", "Ga", "P", "Ga", "P", "Ga", "P", "Ga", "P", "Ga", "P", "Ga", "P", "Ga", "P", "Ga", "P", "Ga", "P", "Ga", "P", "Ga", "P", "Ga", "P", "Ga", "P", "Ga", "P", "Ga", "P", "Ga", "P", "Ga", "P", "Ga", "P", "Ga", "P", "Ga", "P", "Ga", "P", "Ga", "P", "Ga", "P", "Ga", "P", "P", "P", "P", "Ga", "P", "P", "Ga", "Ga", "Ga", "Ga", "Er", "P", "P", "Ga", "Ga", "Ga", "Ga", "P", "Er", "P", "Ga", "P", "Er", "Er", "Er", "Er", "Er", "Er", "Er", "Er", "Er", "P", "P", "P", "P", "Ga", "P", "Er", "Er", "Er", "Er", "Er", "Er", "Er", "Er", "Er", "Er", "Er", "Er", "Er", "Er", "Er", "Er", "Er", "Er", "Er", "Er", "Er", "Er", "Er", "Er", "Er"], "cartesian_positions_angstrom": [[2.156, 4.634, -19.69], [0.407, 7.845, -18.269], [-5.864, 8.919, -17.745], [-8.823, 12.424, -17.901], [-7.75, 16.489, -17.659], [-4.848, 5.513, -17.643], [-3.558, 10.159, -17.205], [1.089, 4.723, -16.798], [-1.843, 4.664, -16.916], [-2.567, 7.786, -16.223], [-8.102, 9.967, -16.281], [-4.113, 12.508, -15.902], [-0.533, 2.039, -15.689], [-5.272, 7.283, -15.541], [0.105, 9.261, -15.645], [-9.394, 13.571, -15.368], [-6.924, 14.724, -15.294], [0.165, 6.726, -14.952], [-5.617, 9.507, -13.936], [-5.804, 12.396, -13.815], [-1.849, 4.649, -13.761], [-1.912, 7.351, -13.681], [-8.365, 11.63, -13.826], [-1.578, 10.587, -13.717], [1.705, 4.575, -13.471], [-1.656, 1.776, -13.287], [-11.091, 11.444, -13.16], [-7.652, 9.577, -11.838], [-3.764, 9.67, -11.814], [-5.707, 13.606, -11.756], [-5.73, 7.745, -11.746], [-7.789, 14.907, -11.665], [-3.826, 4.272, -11.588], [-1.886, 8.257, -11.512], [1.636, 2.372, -11.527], [-0.057, 4.147, -11.454], [-1.984, 2.818, -11.244], [-5.779, 12.274, -9.761], [-3.857, 10.896, -9.766], [-7.653, 10.82, -9.795], [-1.908, 6.872, -9.613], [-5.79, 6.834, -9.586], [1.939, 6.782, -9.492], [-9.642, 12.135, -9.545], [-7.731, 16.233, -9.642], [-3.851, 5.527, -9.598], [-0.005, 5.49, -9.55], [-5.764, 13.586, -7.778], [-1.931, 8.235, -7.695], [-5.782, 8.203, -7.692], [-9.649, 13.575, -7.677], [-1.922, 2.742, -7.62], [-3.865, 9.574, -7.765], [-7.708, 9.542, -7.774], [-3.834, 4.118, -7.698], [-7.72, 14.921, -7.698], [0.008, 4.082, -7.667], [-7.703, 10.882, -5.815], [-5.781, 12.266, -5.806], [-3.853, 5.47, -5.77], [-1.923, 6.834, -5.787], [-3.856, 10.902, -5.803], [-5.781, 6.825, -5.778], [-11.559, 10.873, -5.789], [-9.638, 12.235, -5.755], [-0.003, 5.458, -5.762], [1.934, 6.796, -5.745], [-5.781, 13.625, -3.854], [-7.708, 9.538, -3.854], [-1.927, 8.175, -3.854], [-3.854, 4.088, -3.854], [-5.781, 8.175, -3.854], [-3.854, 9.538, -3.854], [1.927, 2.725, -3.854], [-7.708, 14.988, -3.854], [-1.927, 2.725, -3.854], [0.0, 4.088, -3.854], [-7.708, 10.9, -1.927], [-5.781, 12.262, -1.927], [-3.854, 5.45, -1.927], [-1.927, 6.812, -1.927], [-3.854, 10.9, -1.927], [-5.781, 6.812, -1.927], [0.0, 0.0, -1.927], [-9.634, 12.262, -1.927], [0.0, 5.45, -1.927], [1.927, 6.812, -1.927], [-5.781, 13.625, 0.0], [-7.708, 9.538, 0.0], [-1.927, 8.175, 0.0], [-3.854, 4.088, 0.0], [-5.781, 8.175, 0.0], [-3.854, 9.538, 0.0], [1.927, 2.725, 0.0], [-7.708, 14.988, 0.0], [-1.927, 2.725, 0.0], [0.0, 4.088, 0.0], [-7.708, 10.9, 1.927], [-5.781, 12.262, 1.927], [-3.854, 5.45, 1.927], [-1.927, 6.812, 1.927], [-3.854, 10.9, 1.927], [-5.781, 6.812, 1.927], [-11.561, 10.9, 1.927], [-9.634, 12.262, 1.927], [0.0, 5.45, 1.927], [1.927, 6.812, 1.927], [-5.781, 13.625, 3.854], [-7.708, 9.538, 3.854], [-1.927, 8.175, 3.854], [-3.854, 4.088, 3.854], [-5.781, 8.175, 3.854], [-3.854, 9.538, 3.854], [1.927, 2.725, 3.854], [-7.708, 14.988, 3.854], [-1.927, 2.725, 3.854], [0.0, 4.088, 3.854], [-7.653, 10.931, 5.777], [-5.772, 12.363, 5.839], [-3.877, 5.483, 5.766], [-1.942, 6.853, 5.834], [-3.875, 10.93, 5.748], [-5.8, 6.818, 5.782], [-11.558, 10.928, 5.743], [-9.617, 12.265, 5.843], [-0.066, 5.442, 5.768], [1.889, 6.744, 5.679], [-7.561, 9.517, 7.67], [-0.132, 4.055, 7.65], [-3.95, 9.495, 7.708], [-5.848, 13.871, 7.764], [-3.815, 4.138, 7.726], [-7.834, 15.127, 7.744], [-2.011, 2.635, 7.548], [-9.753, 13.664, 7.77], [-1.956, 8.257, 7.793], [-5.731, 7.824, 7.983], [-4.343, 11.917, 9.062], [-7.278, 10.77, 9.461], [1.521, 6.758, 9.461], [-0.079, 4.967, 9.84], [-2.899, 5.068, 9.736], [-8.029, 16.32, 9.841], [-4.325, 9.118, 10.138], [-10.125, 13.027, 10.101], [-7.374, 13.346, 10.182], [-2.523, 7.397, 10.049], [-8.436, 8.879, 10.665], [-3.699, 11.028, 11.52], [-5.15, 6.712, 11.297], [-0.905, 2.437, 11.484], [-0.211, 8.337, 11.044], [-6.248, 10.201, 11.995], [1.936, 4.205, 12.202], [-9.831, 11.013, 11.937], [-1.632, 5.623, 12.315], [-2.88, 9.417, 13.503], [-4.542, 13.119, 13.171], [0.907, 6.66, 13.028], [-4.193, 4.811, 12.962], [-5.583, 8.158, 13.622], [-0.288, 3.61, 13.812], [-7.643, 12.438, 13.288], [-7.191, 14.76, 13.9], [-2.839, 3.367, 14.721], [-3.917, 6.534, 15.042], [3.258, 6.284, 14.537], [-5.451, 9.717, 15.866], [-8.892, 10.592, 15.333], [1.935, 3.057, 15.523], [-0.181, 5.763, 15.578], [-1.974, 8.74, 16.871], [-6.913, 6.509, 16.345], [-6.45, 12.916, 16.085], [-7.446, 15.478, 17.823], [-1.184, 2.139, 17.628], [-2.839, 5.22, 18.077], [-4.844, 8.063, 18.691], [-5.392, 11.43, 19.011], [-9.027, 12.52, 18.515], [0.86, 4.594, 18.791], [-0.24, 7.619, 19.5], [-2.202, 10.526, 19.697], [-8.059, 8.953, 18.122], [3.285, 6.003, 20.73], [-1.559, 3.688, 20.896], [-2.964, 6.848, 21.054], [-4.619, 9.589, 21.873], [-6.761, 13.868, 21.013]]}}], "notes_on_the_results": {"notes": ["in cell 1 the two interfaces together are rich in the semiconductor's anions, as the search could choose among a face's endings and add atoms; a real contact with fewer to draw on could have another barrier", "in its cell the two crystals have mixed, so the interface isn't abrupt: the barrier there is that of the mixed layer found, and not of the contact's own crystal and face, and the interface energy includes the heat of that reaction, as far as this thin cell and short search let it go", "the search could add or remove atoms at the chemical potentials given, as if from a reservoir, and the interface energy includes what that gained; had the two crystals been their only source, with pure elements left over, the same cells would give −1.98 J/m², or less if those elements reacted in turn", "in cell 1 the thin contact has sheared, changed its structure or lost its order, as most atoms in its middle have left its crystal's sites, and the interface energy includes what that gained", "the learned potential has this contact's own cell up to 4% from r²SCAN's, so its choice of cells, and the strain energy that the interface energy rests on, are less sure"]}, "run_times": ["structure search with the learned potential PET-MAD (189 atoms): 817 s on 16 vCPUs (AMD EPYC).", "r²SCAN relaxation in our DFT code (189 atoms): 1,540 s on 16 vCPUs (Intel Xeon).", "r²SCAN single point in our DFT code (189 atoms): 764 s on 60 vCPUs (AMD EPYC)."]}